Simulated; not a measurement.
{"formula": "Ti2RhPd9", "space_group": "P4/mmm", "property": "magnetocrystalline anisotropy and orbital moments", "method": {"name": "r²SCAN with spin–orbit coupling, in the projected form, by second variation, summed by tetrahedra", "program": "dft", "known_error": "On 20 ferromagnetic metals in our tests, given their measured structures and orders, it had the measured easy direction for 16 and the anisotropy constant within a factor of two for 10, but another order can reverse its sign. r²SCAN has no unique form for spins that can tilt. On 60 random magnets with small cells, in the DFT code but with smearing, older PAW data and coarser k-meshes, the spin–orbit part in its multicollinear form, which we trust less, differed from the projected form's by a median of 21%, and had the other sign for 6. In the projected form, second variation came within 10% of self-consistent runs for 56 of the 58 of those that had both."}, "notes": ["In the calculated order, spins are opposed in half of the Rh–Rh pairs at 3.90 Å and in all at 5.51 Å. The real crystal's pattern can be another.", "The anisotropy is for 0 K, and includes the dipolar energy. We haven't tested the orbital moments against measurements.", "An element's sites are numbered as they come in the structure.", "The remaining notes are on the crystal's structure and ground state.", "r²SCAN can give a metal moments that are too large, or that the real one lacks, and can choose the wrong order."], "caution": "The crystal's structure or ground state is in some doubt; see the notes after the results.", "values": {"anisotropy_constant_MJ_per_m3": 2.0, "anisotropy_energy_meV_per_magnetic_atom": 2.2, "easy_axis": "a", "hard_axis": "c", "direction_is_clear_of_the_k_point_error": true, "orbital_moments_μB": {"spins along a": {"Rh": 0.213, "Pd4": 0.003}, "spins along b": {"Rh": 0.194, "Pd4": -0.002}}}, "structure": {"cell": {"a": 3.898, "c": 11.666}, "sites": [["Ti", "2g", 0, 0, 0.3294], ["Rh", "1a", 0, 0, 0], ["Pd", "1c", 0.5, 0.5, 0], ["Pd", "2e", 0, 0.5, 0.5], ["Pd", "2h", 0.5, 0.5, 0.3353], ["Pd", "4i", 0, 0.5, 0.1716]], "relaxed_in": "r²SCAN", "starting_structure": "a calculated one from the Alexandria database"}, "ground_state": {"method": "r²SCAN", "program": "dft", "energy_above_hull_meV_per_atom": 73, "magnetic_order": "antiferromagnetic"}, "notes_on_the_results": {"notes": ["Spin–orbit coupling is added to the collinear state by second variation. In r²SCAN the spin moments within atomic spheres are Rh ±1.05; Pd4 ±0.03 and 0.00 μB.", "The easiest direction is a. Spins along b cost 2.22 meV per magnetic atom more, and along c, the hardest, 3.70. The barrier between the first two is K = 2.00 MJ/m³, to within about 0.24 from the k-points and how they are summed. The order has less symmetry than the crystal, and this is for the domain whose spins are reversed by the shortest step along b and kept by that along a.", "In meV per magnetic atom, the energy along b less that along a is made of +1.69 from spin–orbit coupling in second variation with smearing, +0.52 from removing the smearing and +0.01 from the dipolar fields between the atoms (without a sample's shape). Half the change in each element's spin–orbit energy is Ti −0.02, Rh +0.96, Pd +0.69. That splits what two elements cause together equally between them, and would add up to the first part if second order were exact.", "Orbital moments are means over a site's atoms, projected on orthogonalised (Löwdin) atomic orbitals, in second variation, and positive where parallel to the atom's spin.", "The dipolar part is summed over the spin density of the run without spin–orbit coupling. It leaves out each atom's field on itself, taking an atom to be all the points that lie nearest to it.", "In its projected form, r²SCAN sees the spin density only along the direction that is being tested, so a tilt of the spins away from that direction has no exchange field.", "The finest k-mesh has 4,860 points. The directions' energies are summed on it by tetrahedra, which have no smearing but converge more slowly with the k-mesh. The density, the spin and orbital moments and the elements' shares have a Gaussian smearing of 0.1 eV. The PAW data and the cutoff, of 495 eV, are the defaults of the DFT code.", "The remaining notes are on the crystal's structure and ground state.", "The ground state leaves out spin–orbit coupling, which is strong on Rh, and can change or remove the moments, and with them the order and any gap."]}, "run_times": {"this_property": ["r²SCAN single point (24 atoms, 180 k-points, spin-polarised): 62 s on 16 vCPUs (Intel Xeon).", "NumPy and SciPy, dipolar sum over the spin density: 12 s on 16 vCPUs (Intel Xeon).", "r²SCAN single point with force-theorem magnetic anisotropy, continued from the converged state, 2 runs (24 atoms, 180 k-points, spin-polarised): 16 min (1,440-point k-mesh for the non-self-consistent bands) and 35 min (4,860-point k-mesh for the non-self-consistent bands) on 16 vCPUs (Intel Xeon).", "Together these used 14 vCPU-hours."]}}